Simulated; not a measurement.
{"formula": "CuSn2Sb3", "space_group": "Cc", "property": "Bader charges", "method": {"name": "r²SCAN+rVV10, with Bader's analysis of the density", "program": "our DFT code", "known_error": "In our tests on over 100 crystals, our DFT code's and VASP's mean charges of an element differed by 0.01 e in the median, and by about 0.3 e at most, in perchlorates, where our DFT code's match a calculation with all the electrons."}, "notes": ["Sites are numbered by element in the order of the structure's list, and are given only where an element's atoms differ by 0.05 e or more.", "A Bader charge is not an oxidation state: in a salt it's usually smaller, and in an alloy it also counts how the atoms share the space.", "Our own script averages the atoms' charges, and gives any maximum of the density on a bond between two like atoms of a non-metal or metalloid to those atoms.", "Electrons between the atoms, as in an electride, count as an atom's unless the density has a maximum there.", "The values leave out spin–orbit coupling."], "structure": {"cell": {"a": 7.728, "b": 13.352, "c": 7.716, "beta": 109.68}, "sites": [["Cu", "4a", 0, 0.0805, 0], ["Sn", "4a", 0.0046, 0.2453, 0.5131], ["Sn", "4a", 0.023, 0.4178, 0.0136], ["Sb", "4a", 0.3488, 0.0826, 0.1227], ["Sb", "4a", 0.3939, 0.2642, 0.6215], ["Sb", "4a", 0.4093, 0.4332, 0.1558]], "relaxed_in": "r²SCAN+rVV10", "starting_structure": "a calculated one from the Alexandria database"}, "values": {"mean_charges_e": {"Cu": -0.03, "Sn": 0.32, "Sb": -0.2}, "charges_of_unlike_sites_e": {"Sb1": -0.22, "Sb2": -0.23, "Sb3": -0.16}, "mean_basin_volumes_Å3": {"Cu": 18.5, "Sn": 30.8, "Sb": 35.8}}, "ground_state": {"method": "r²SCAN+rVV10", "program": "our DFT code", "energy_above_hull_meV_per_atom": 39, "magnetic_order": "none"}, "run_times": {"this_property": ["Our DFT code, r²SCAN+rVV10 single point with Bader charges (12 atoms, 252 k-points): 34 s on 16 vCPUs (AMD EPYC)."]}}